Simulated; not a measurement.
{"formula": "BaYCuSe3", "space_group": "P2_1/m", "property": "relaxed structure and formation energy", "method": {"name": "r²SCAN+rVV10", "program": "dft"}, "notes": ["A learned potential took the relaxation's first steps, and DFT finished it. No distortion of lower symmetry was looked for, except any that an order of spins or orbitals brings, so the crystal may be unstable against one.", "The hull is built from a list of measured and predicted phases of these elements, in the same method. Most of those were relaxed by a learned potential and then loosely by DFT, which in a few left the potential's cell as it was.", "In our tests the cohesive energies of 22 transition metals missed by 0.4 eV per atom on average, and a compound carries its elements' errors in proportion.", "A label such as Se1 counts that element's sites, in the structure's order.", "The formation energy is relative to bcc Ba, hcp Y (ferromagnetic in r²SCAN+rVV10, unlike the real metal; the moments lower that metal by about 40 meV per Y atom), fcc Cu and trigonal Se.", "r²SCAN+rVV10 puts Cu's and Ag's filled d levels too high, so such a compound's gap is typically 0.6 to 1.1 eV too narrow, and can close."], "structure": {"cell": {"a": 8.764, "b": 4.134, "c": 9.176, "beta": 105.57}, "sites": [["Ba", "2e", 0.1947, 0.25, 0.2455], ["Y", "2e", 0.6755, 0.25, 0.1606], ["Cu", "2e", 0.0796, 0.25, 0.5884], ["Se", "2e", 0.1081, 0.25, 0.8641], ["Se", "2e", 0.5503, 0.25, 0.8346], ["Se", "2e", 0.7874, 0.25, 0.4765]], "relaxed_in": "r²SCAN+rVV10", "before_relaxation": {"source": "a calculated one from the Open Quantum Materials Database", "space_group": "P2_1/m", "cell": {"a": 8.8, "b": 4.177, "c": 9.332, "beta": 105.85}, "sites": [["Ba", "2e", 0.1993, 0.25, 0.2493], ["Y", "2e", 0.6784, 0.25, 0.159], ["Cu", "2e", 0.0805, 0.25, 0.5898], ["Se", "2e", 0.1047, 0.25, 0.8635], ["Se", "2e", 0.5488, 0.25, 0.8363], ["Se", "2e", 0.7853, 0.25, 0.4734]]}}, "values": {"formation_energy_eV_per_atom": -1.822, "energy_above_hull_meV_per_atom": 36, "cohesive_energy_eV_per_atom": 4.96, "band_gap_eV": 0.83, "gap_is_direct": true, "least_direct_gap_eV": 0.83, "density_g_per_cm3": 5.46, "volume_Å3_per_atom": 26.69, "magnetic_order": "none", "dimensions_of_bonding": 3, "is_polar": false, "nearest_neighbours_Å": {"Cu–Se": 2.48, "Y–Se": 2.8, "Ba–Se": 3.25}, "neighbours": {"Ba": "7 Se at 3.25 to 3.38 Å", "Y": "6 Se at 2.80 to 2.90 Å [YSe₆ octahedron]", "Cu": "4 Se (1 at 2.48, 1 at 2.49 and 2 at 2.52 Å) and 2 Cu at 2.76 Å [CuSe₄ tetrahedron, angles 103 to 113°]", "Se1": "1 Cu at 2.48 Å, 2 Y at 2.86 Å and 3 Ba (2 at 3.30 and 1 at 3.38 Å)", "Se2": "3 Y (2 at 2.87 and 1 at 2.90 Å) and 2 Ba at 3.27 Å", "Se3": "3 Cu (1 at 2.49 and 2 at 2.52 Å), 1 Y at 2.80 Å and 2 Ba at 3.25 Å"}, "shortest_distances_of_other_pairs_Å": {"Y–Cu": 3.4, "Ba–Cu": 3.55}, "lowest_mixture_of_other_formulas": [{"formula": "BaY2Se4", "space_group": "Pnma", "share_of_atoms": 0.583, "formation_energy_eV_per_atom": -2.323, "structure_is_from": "the Materials Project"}, {"formula": "BaCu2Se2", "space_group": "Pnma", "share_of_atoms": 0.417, "formation_energy_eV_per_atom": -1.062, "structure_is_from": "the Materials Project"}], "energy_above_that_mixture_meV_per_atom": -24}, "notes_on_the_results": {"notes": ["Through its 7 Se, Ba shares faces with 2 Ba, edges with 2 Ba, 4 Y and 3 Cu, and corners with 6 Y and 3 Cu. Through its 6 Se, Y shares edges with 4 Ba, 4 Y and 2 Cu, and corners with 6 Ba and 1 Cu. Through its 4 Se, Cu shares edges with 3 Ba, 2 Y and 2 Cu, and corners with 3 Ba, 1 Y and 2 Cu (Cu–Se–Cu 110°).", "The crystal lies 36 meV per atom above another structure of this formula, one from the Materials Project in space group Cmcm. That structure has a formation energy of −1.858 eV per atom and 25.4 Å³ per atom, and is listed with 12 atoms in its primitive cell. On its own mesh of k-points, that structure's gap is 1.2 eV in r²SCAN+rVV10. The Materials Project or the COD lists a sample in that space group.", "No moments survive from a start with parallel spins.", "The band gap is direct, at Γ."], "on_the_method": {"known_error": "On compounds with a large volume per atom in our tests, it missed measured formation enthalpies by 0.06 eV per atom and volumes by 1.7% on average. Its competing phases and elements may have used any of our builds. Put on one zero, their energies agreed within 0.13 meV per atom in nine of ten, but about one magnetic run in fifty ended in another state."}}, "run_times": {"relaxation_and_ground_state": ["The learned potential PET-MAD, first guess at the structure, which DFT may not use (12 atoms): 15 s on 4 vCPUs (AMD EPYC).", "r²SCAN+rVV10 single point (12 atoms, 36 k-points, spin-polarised): 15 s on 4 vCPUs (AMD EPYC).", "r²SCAN+rVV10 single point, 2 runs (12 atoms): 10 s (120 k-points) and 24 s (144 k-points) on 16 vCPUs (Intel Xeon).", "r²SCAN+rVV10 relaxation (12 atoms, 60 k-points, 6 steps): 19 s on 16 vCPUs (Intel Xeon).", "r²SCAN+rVV10 single point with band energies (12 atoms, 72 k-points, bands at 140 k-points): 19 s on 16 vCPUs (Intel Xeon).", "r²SCAN+rVV10 single point with band energies (12 atoms, 72 k-points, bands at 10 k-points): 12 s on 4 vCPUs (AMD EPYC).", "Together these used 22 vCPU-minutes."]}}